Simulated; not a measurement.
{"title": "F₂ breaking the Si–Si back bond of (*Si)₂SiCl₂, on Si(100)-(2×1), with one Cl on each dimer atom (after 1 Cl₂)", "sort": "cleavage of a back bond", "process": "chemical etching, by neutral molecules or atoms in a vacuum, with no ions, light or solvent", "equation": "(*Si)₂SiCl₂ + F₂(g) → (*Si)SiCl₂F + *SiF", "notation": "A star marks an atom that is bound to the rest of the solid, a dot a dangling bond, and (g) one molecule or atom in the gas.", "surface": "Si(100)-(2×1), with one Cl on each dimer atom. The surface had already been through (*Si)₂(*SiCl)SiCl + Cl₂(g) → (*Si)₂SiCl₂ + *SiCl₂. Each earlier step gave the lowest such product that a search found, whatever its barrier.", "molecules": ["F₂, fluorine"], "series": [{"series": "A molecule breaks one of a surface atom's bonds (the proton's relay: none; the surface: Si(100)-(2×1), with one Cl on each dimer atom; the site: 1; the bond: to *Si (a back bond); the atom's end groups: Cl₂; the atom's bonds to the solid: 2; the earlier steps: 1 × Cl₂)", "what_changes": "the etchant", "here": "F₂"}, {"series": "A molecule breaks one of a surface atom's bonds (the etchant: F₂; the proton's relay: none; the atom's end groups: Cl₂; the atom's bonds to the solid: 2; the earlier steps: 1 × Cl₂; the kind of bond: one to the solid)", "what_changes": "the surface and its site", "here": "Si(100)-(2×1), with one Cl on each dimer atom; site 1; (*Si)₂SiCl₂; bond to *Si (a back bond)"}, {"series": "A molecule breaks one of a surface atom's bonds (the etchant: F₂; the proton's relay: none; the surface: Si(100)-(2×1), with one Cl on each dimer atom; the site: 1; the atom's end groups at first: Cl; the kind of bond: one to the solid; the earlier steps' gas: Cl₂)", "what_changes": "the number of earlier steps on that atom", "here": "1, (*Si)₂SiCl₂, bond to *Si (a back bond)"}], "method": {"slab": "The slab was cut from the bulk crystal, with 7 atomic layers and an H-capped back. The lowest 2 layers and their H are held. For this record DFT relaxed all but the 32 held atoms of the slab's 82 (Si₅₆H₁₆Cl₁₀), in a periodic cell of 10.87 by 10.87 Å at 90° (1.18 nm²) that is 27.5 Å high. The cell's sides and the held atoms' places were set beforehand, with our DFT code, another plane-wave PAW code.", "dft": "Plane-wave PAW DFT in VASP 6.6.1, with a cutoff of 500 eV, a 2×2 mesh of k-points shifted from Γ by 0.5 and 0.5 of a step, Gaussian smearing of 0.01 eV and a dipole correction. Each gas is one molecule in a box, at the same cutoff. The PAW datasets are VASP's Cl_h, F_GW_new, H_GW and Si, whose projectors are applied in real space on slabs. Structures were converged on r²SCAN+rVV10's own forces, to 0.03 eV/Å unless a doubt says otherwise, by our optimiser, in which a learned potential only chooses the next point. Each energy is then a single point from a fresh start, with its total moment held at a whole number. Where a closed shell on a slab had orbitals that polarise easily, or a narrow gap, a start with opposed moments was tried too, and a triplet if that won, if the gap was narrow or, in r²SCAN+rVV10, if one atom had filled and empty levels close together. A molecule with a small gap was tried at other total moments. Other methods began from r²SCAN+rVV10's moments, and on a slab kept an open shell's total. The lowest state is given, and that search can miss a lower one. The values in HSE06-D3(BJ), rev-vdW-DF2 and RPBE are such single points on r²SCAN+rVV10's structures, and not those methods' own minima or saddles. RPBE has no dispersion term, so can put a state that dispersion binds, as it does a large adsorbed molecule, far too high. Short launches in RPBE start each run, seed its spins, and print the charges of r²SCAN+rVV10's orbitals, which they then hold still. Their energies and forces, of which VASP can warn, aren't used. HSE06's exact exchange is on VASP's coarser grid (PRECFOCK = Fast), which by an estimate puts about 1% of such cases off by 0.02 to 0.05 eV, or over 10% of a small value.", "search": "Paths were searched with the potential PET-MAD (PET-MAD-S 1.6, learned from r²SCAN without spin), with D3(BJ) added. From 2 choices of reacting atoms it relaxed 99 poses with the bonds half made, tried to climb from 5 of them to saddles, and drove the bonds from 26 other starts, and found 6 paths, repeats included. 4 of the lowest paths were then tried in DFT. The record gives one that runs downhill from the gas if there is one, and otherwise the lowest, preferring those without side reactions. Each saddle has a negative curvature in DFT, and was followed down on both sides. A lower path, or another reaction altogether, may exist. Any barrier between the gas and the path's start wasn't searched for in DFT. Beside those counts, a second search from 23 new starts, with another learned potential, offered DFT no further path. Paths that begin after some other reaction were refused. The lowest product was also sought by a second search, from new starts.", "clusters": "A value “on a cluster” is the slab's in HSE06-D3(BJ), plus the named method's less HSE06-D3(BJ)'s on H12Cl2F2Si6, which is cut from each structure around the reacting atoms, with H on its 12 cut bonds. A gas is its own cluster. Those runs are PySCF's, all-electron and scalar-relativistic (X2C), with density fitting and no counterpoise correction. The functionals are in x2c-TZVPPall with added diffuse functions, and the VV10 and rVV10 terms are evaluated on densities that were converged without them. CCSD(T) is on restricted Hartree–Fock orbitals in x2c-TZVPPall, with a frozen core, and without the empty natural orbitals that MP2 and HSE06 hardly fill. MP2 adds those orbitals and the step to x2c-QZVPPall with diffuse functions, without extrapolating. Whatever the cluster leaves out, such as most of a molecule's binding by dispersion, stays the hybrid's. As a test of the cut, the change from r²SCAN+rVV10 to HSE06-D3(BJ) in the barrier differs by 0.01 eV between cluster and slab, or 2% of that value. In six steps of deposition, ωB97M-V's values on a cluster lay a mean 0.07 eV (6%) from its values on the whole slab in our DFT code, mostly binding more, and 0.19 eV (25%) for one adsorption.", "zero_point_terms": "They are harmonic, from the vibrations of 10 atoms at and around the reacting bonds, with all the others held. DFT's are from central differences of 0.03 Å, which soften the turning of an X–H, so that a free H₂'s or HF's reads up to about 200i cm⁻¹. "}, "known_errors": ["Where 17 saddles from the same search were set against experiments, mostly for small molecules on silicon and metals, r²SCAN+rVV10's energy from the gas was off by 0.38 eV on average (70% of their mean size), and too low in 16. Against seven measured activation energies of eliminations from silanes, halodisilanes and germanes in the gas, r²SCAN+rVV10 with zero-point terms was off by 0.18 eV on average (8%), and missed our mark on the changes between like reactions (0.28 eV off, or about 100% of their mean size). On those molecules ωB97M-V (7%) and CCSD(T) (5%) met our marks. The highest step of one atom's removal didn't predict the measured activation energies of eight whole etches of Si and SiO₂, and missed our mark. Three of those, all by halogens or their atoms, had a stage for which no path to a stable product was found, and the other five were off by 0.8 eV on average (about 80%). These checks, and any counts of repeated searches, are from calculations in our DFT code, another code. The quickest 26 of 28 steps that were searched afresh in both codes had the same sort of outcome, though in one a search found only a part of the path. Their r²SCAN+rVV10 barriers and other energies differed by a mean 0.018 eV (under 2%), and by at most 0.05 eV but for two reaction energies (0.13 and 0.28 eV), whose searches probably found different products. The other 2 weren't compared.", "In a random 44 steps with a whole barrier, a harder search from another seed moved that by a mean 0.04 eV (3%), and lowered no highest saddle by over 0.05 eV, but in two it found only a barrier 0.3 or 0.5 eV (5 or 48%) higher. Of eight with a partial or stray path, it lowered one by 1.05 eV (75% of those barriers' mean). Of 11 with no barrier, it gave a saddle in one. ", "Energies are electronic ones, extrapolated to no smearing, with no zero-point, thermal or entropy terms and no spin–orbit coupling. They hold for this slab and coverage, and the slab's size wasn't varied for this case.", "A surface that earlier steps prepared may not be in its lowest form. "], "doubts": ["In this step both of the molecule's halves form new bonds. A step in which one atom is taken and the rest escapes as a radical wasn't searched, and may be easier.", "Some of these results are doubtful; see the notes after them."], "reacting_bonds": {"mechanism_searched": "The reacting Si atom gains F, and the Si atom from which it parts gains F.", "site_and_mechanism": "directly", "bonds_to_form": ["Si49–F83", "Si41–F84"], "bonds_to_break": ["F83–F84", "Si49–Si41"]}, "outcome": "One saddle was found on the path.", "values": [{"quantity": "barrier", "definition": "The energy of the saddle less that of the path's start.", "eV": {"r²SCAN+rVV10": 0.36, "CCSD(T) on a cluster": 0.45, "HSE06-D3(BJ)": 0.44, "rev-vdW-DF2": 0.42, "RPBE": 0.68, "ωB97M-V on a cluster": 0.4}, "agreement": "The slab's 3 methods with dispersion span 0.08 eV, or 22% of r²SCAN+rVV10's value.", "zero_point_term_to_add_eV": {"r²SCAN+rVV10": 0.01}}, {"quantity": "saddle's energy from the gas", "definition": "The energy of the saddle less that of the reactants apart. It's negative where the saddle lies below the gas's level.", "eV": {"r²SCAN+rVV10": 0.2, "CCSD(T) on a cluster": 0.39, "HSE06-D3(BJ)": 0.41, "rev-vdW-DF2": 0.26, "RPBE": 0.74, "ωB97M-V on a cluster": 0.36}, "agreement": "The slab's 3 methods with dispersion agree on the sign, and span 0.21 eV, or 105% of r²SCAN+rVV10's value. RPBE, without dispersion, has the same sign as r²SCAN+rVV10.", "zero_point_term_to_add_eV": {"r²SCAN+rVV10": 0.01}}, {"quantity": "reverse barrier", "definition": "The energy of the saddle less that of the path's end.", "eV": {"r²SCAN+rVV10": 8.64, "CCSD(T) on a cluster": 8.79, "HSE06-D3(BJ)": 8.5, "rev-vdW-DF2": 8.1, "RPBE": 7.87, "ωB97M-V on a cluster": 8.86}, "agreement": "The slab's 3 methods with dispersion span 0.54 eV, or 6% of r²SCAN+rVV10's value.", "zero_point_term_to_add_eV": {"r²SCAN+rVV10": -0.08}}, {"quantity": "largest rise", "definition": "Each method's own largest rise from one state to a later one, between the reactants and the products, among the states that it calculated. In r²SCAN+rVV10 it's from the path's start to the saddle.", "eV": {"r²SCAN+rVV10": 0.36, "CCSD(T) on a cluster": 0.45, "HSE06-D3(BJ)": 0.44, "rev-vdW-DF2": 0.42, "RPBE": 0.74, "ωB97M-V on a cluster": 0.4}, "agreement": "The slab's 3 methods with dispersion span 0.08 eV, or 22% of r²SCAN+rVV10's value.", "zero_point_term_to_add_eV": {"r²SCAN+rVV10": 0.01}}, {"quantity": "adsorption energy", "definition": "The energy of the path's start less that of the reactants apart. It's negative where the gas binds, before it reacts. Only places near the reacting sites were searched.", "eV": {"r²SCAN+rVV10": -0.17, "CCSD(T) on a cluster": -0.06, "HSE06-D3(BJ)": -0.02, "rev-vdW-DF2": -0.17, "RPBE": 0.07, "ωB97M-V on a cluster": -0.04}, "agreement": "The slab's 3 methods with dispersion agree on the sign, and span 0.15 eV, or 88% of r²SCAN+rVV10's value. RPBE, without dispersion, has the opposite sign to r²SCAN+rVV10.", "zero_point_term_to_add_eV": {"r²SCAN+rVV10": 0.01}}, {"quantity": "reaction energy", "definition": "The energy of the path's end less that of the reactants apart. It's negative where the step releases energy. The product is the minimum in which this path ends, and may not be the lowest.", "eV": {"r²SCAN+rVV10": -8.44, "CCSD(T) on a cluster": -8.4, "HSE06-D3(BJ)": -8.08, "rev-vdW-DF2": -7.84, "RPBE": -7.13, "ωB97M-V on a cluster": -8.5}, "agreement": "The slab's 3 methods with dispersion agree on the sign, and span 0.60 eV, or 7% of r²SCAN+rVV10's value. RPBE, without dispersion, has the same sign as r²SCAN+rVV10.", "zero_point_term_to_add_eV": {"r²SCAN+rVV10": 0.09}}], "rate_constants": {"about": "log₁₀ of rates in s⁻¹ over one saddle at one site, by harmonic transition-state theory. Each takes its method's energies, and r²SCAN+rVV10's quantum vibrations of the atoms that the zero-point terms cover, with those under 50 cm⁻¹ raised to that. The spread is that of the methods with dispersion. It isn't the whole error, since tunnelling, other paths, anharmonic motion and the other atoms' entropy are left out. None is given where a barrier is too low for the theory, or from a molecule that the method binds by under 3kT. They haven't been checked against measurements, and aren't rates of growth or etching.", "tables": [{"of": "From the gas over the saddle. It's for a free site and an ideal gas at 1 Torr, and holds while adsorbed molecules mostly desorb again. None is given where they would mostly fill the site.", "rates": [{"celsius": 25, "log10_per_second": {"r²SCAN+rVV10": -1.1, "CCSD(T) on a cluster": -4.3, "HSE06-D3(BJ)": -4.7, "rev-vdW-DF2": -2.1, "RPBE": -10.3, "ωB97M-V on a cluster": -3.9}, "spread_in_decades": 3.6}, {"celsius": 250, "log10_per_second": {"r²SCAN+rVV10": 0.6, "CCSD(T) on a cluster": -1.2, "HSE06-D3(BJ)": -1.4, "rev-vdW-DF2": 0.1, "RPBE": -4.6, "ωB97M-V on a cluster": -1.0}, "spread_in_decades": 2.0}, {"celsius": 600, "log10_per_second": {"r²SCAN+rVV10": 1.7, "CCSD(T) on a cluster": 0.6, "HSE06-D3(BJ)": 0.5, "rev-vdW-DF2": 1.4, "RPBE": -1.5, "ωB97M-V on a cluster": 0.7}, "spread_in_decades": 1.2}]}, {"of": "From the path's start over the saddle. The molecule can desorb instead, so this doesn't rank gases by how readily they react.", "rates": [{"celsius": 25, "log10_per_second": {"r²SCAN+rVV10": 5.5, "CCSD(T) on a cluster": null, "HSE06-D3(BJ)": null, "rev-vdW-DF2": 4.6, "RPBE": null, "ωB97M-V on a cluster": null}}, {"celsius": 250, "log10_per_second": {"r²SCAN+rVV10": 8.2, "CCSD(T) on a cluster": null, "HSE06-D3(BJ)": null, "rev-vdW-DF2": 7.6, "RPBE": null, "ωB97M-V on a cluster": null}}]}, {"of": "Backwards from the path's end over the saddle.", "rates": [{"celsius": 25, "log10_per_second": {"r²SCAN+rVV10": -131.0, "CCSD(T) on a cluster": -133.5, "HSE06-D3(BJ)": -128.6, "rev-vdW-DF2": -121.8, "RPBE": -118.0, "ωB97M-V on a cluster": -134.7}, "spread_in_decades": 12.9}, {"celsius": 250, "log10_per_second": {"r²SCAN+rVV10": -68.4, "CCSD(T) on a cluster": -69.8, "HSE06-D3(BJ)": -67.0, "rev-vdW-DF2": -63.2, "RPBE": -61.0, "ωB97M-V on a cluster": -70.5}, "spread_in_decades": 7.3}, {"celsius": 600, "log10_per_second": {"r²SCAN+rVV10": -35.1, "CCSD(T) on a cluster": -36.0, "HSE06-D3(BJ)": -34.3, "rev-vdW-DF2": -32.0, "RPBE": -30.7, "ωB97M-V on a cluster": -36.4}, "spread_in_decades": 4.4}]}]}, "notes": ["A separate search over sites and conformers found no product of this equation alone that lies more than 0.05 eV below this path's.", "The first search's path had its top at +0.20 eV from the reactants apart in r²SCAN+rVV10, and a saddle at which none of the step's bonds was clearly changing. So the search was repeated from another seed. That gave a path whose saddles and end reach +0.17 eV, and whose end, which may be no minimum or may have reacted further, lies at -8.25 eV. It was less sound or not clearly better, so this record gives the first. The first's end lies at -8.44 eV."], "states": {"about": "All of these are r²SCAN+rVV10's, unless a key names another method. An atom's number is its place in the cell, and a bonded neighbour is any atom within about 1.3 times the sum of the covalent radii, which at a saddle can be a mere contact. Energies count from the surface before the step, with any arriving gas far away. An imaginary wavenumber is from DFT's curvature along a direction that the optimiser's model gave, so its size is roughly a lower limit. A slab's gap and edges are those of the whole thin slab at its k-points, surface states and underside included, so they aren't the material's own. Those points omit Γ, so they can overstate even the slab's gap, and serve only to compare states. Where a molecule has no bound empty level, its LUMO is a state of its box. The dipole is the whole cell's, and is positive where its positive end is on top. Bader's charges are left out where their basins were doubtful, and on a slab with covalent bonds between like atoms, where their signs can mislead. Hirshfeld's are on another scale, and are usually several times smaller. ", "in_order": [{"state": "the surface before the step", "is": "a minimum", "lengths_Å": {"Si49–Si41": 2.33}, "bonded_neighbours_Å": {"Si41": "Si34 2.32, Si49 2.33, Si37 2.37, Si50 2.37", "Si49": "Cl73 2.04, Cl81 2.11, Si41 2.33, Si48 2.41"}, "hirshfeld_charges_e": {"Si41": -0.02, "Si49": 0.18}, "gap_eV": {"r²SCAN+rVV10": 1.62, "HSE06-D3(BJ)": 2.06}, "band_edges_from_the_vacuum_eV": {"r²SCAN+rVV10": {"highest_filled": -6.17, "lowest_empty": -4.55}, "HSE06-D3(BJ)": {"highest_filled": -6.46, "lowest_empty": -4.4}}, "dipole_e_Å": -0.62}, {"state": "the arriving gas", "is": "a molecule of F₂", "lengths_Å": {"F83–F84": 1.4}, "bonded_neighbours_Å": {"F83": "F84 1.40", "F84": "F83 1.40"}, "hirshfeld_charges_e": {"F83": 0.0, "F84": 0.0}, "homo_lumo_gap_eV": {"r²SCAN+rVV10": 4.66, "HSE06-D3(BJ)": 7.13}}, {"state": "the path's start", "is": "a minimum", "energy_eV": -0.17, "lengths_Å": {"Si49–F83": 4.67, "Si41–F84": 4.81, "F83–F84": 1.42, "Si49–Si41": 2.33}, "bonded_neighbours_Å": {"Si41": "Si34 2.32, Si49 2.33, Si50 2.37, Si37 2.37", "Si49": "Cl73 2.04, Cl81 2.11, Si41 2.33, Si48 2.41", "F83": "F84 1.42", "F84": "F83 1.42"}, "hirshfeld_charges_e": {"Si41": -0.02, "Si49": 0.18, "F83": -0.02, "F84": -0.01}, "gap_eV": {"r²SCAN+rVV10": 0.94, "HSE06-D3(BJ)": 2.05}, "dipole_e_Å": -0.68}, {"state": "the saddle", "is": "a saddle", "energy_eV": 0.2, "lengths_Å": {"Si49–F83": 3.93, "Si41–F84": 3.45, "F83–F84": 1.41, "Si49–Si41": 2.35}, "angles_deg": {"F84–F83–Si49": 42, "Si41–Si49–F83": 95, "F83–F84–Si41": 153, "Si49–Si41–F84": 59}, "bonded_neighbours_Å": {"Si41": "Si34 2.33, Si49 2.35, Si50 2.39, Si37 2.40", "Si49": "Cl73 2.05, Cl81 2.12, Si41 2.35, Si48 2.41", "F83": "F84 1.41", "F84": "F83 1.41"}, "hirshfeld_charges_e": {"Si41": -0.02, "Si49": 0.18, "F83": 0.01, "F84": 0.02}, "gap_eV": {"r²SCAN+rVV10": 0.52, "HSE06-D3(BJ)": 1.73}, "dipole_e_Å": -0.6}, {"state": "the path's end", "is": "a minimum", "energy_eV": -8.44, "lengths_Å": {"Si49–F83": 1.61, "Si41–F84": 1.65, "F83–F84": 2.47, "Si49–Si41": 3.73}, "bonded_neighbours_Å": {"Si41": "F84 1.65, Si50 2.31, Si37 2.32, Si34 2.35", "Si49": "F83 1.61, Cl81 2.03, Cl73 2.05, Si48 2.36", "F83": "Si49 1.61", "F84": "Si41 1.65"}, "hirshfeld_charges_e": {"Si41": 0.15, "Si49": 0.3, "F83": -0.15, "F84": -0.15}, "gap_eV": {"r²SCAN+rVV10": 1.69, "HSE06-D3(BJ)": 2.15}, "dipole_e_Å": -0.64}]}, "structures": {"about": "Positions in Å of the reacting groups and the atoms that hold them, with the vacuum along +z. The minima and saddles are r²SCAN+rVV10's. The slab is periodic in its plane, so two bonded atoms may be printed a cell apart.", "the path's start": "Si34 2.68 8.23 12.35; Si37 5.35 5.47 12.30; Si41 4.09 6.95 13.67; Si48 1.58 3.98 13.80; Si49 2.92 5.51 15.09; Si50 5.95 7.78 14.89; Cl73 1.40 6.02 16.34; Cl81 4.52 5.47 16.47; F83 2.33 7.65 19.20; F84 3.44 7.87 18.35", "the saddle": "Si34 2.69 8.23 12.36; Si37 5.32 5.48 12.34; Si41 4.07 6.97 13.74; Si48 1.58 3.98 13.76; Si49 2.89 5.48 15.13; Si50 5.99 7.78 14.92; Cl73 1.30 5.67 16.40; Cl81 4.53 5.51 16.48; F83 2.85 7.86 18.26; F84 2.94 7.97 16.85", "the path's end": "Si34 2.69 8.14 12.40; Si37 5.48 5.46 12.12; Si41 4.26 6.83 13.54; Si48 1.31 3.93 13.92; Si49 1.54 5.47 15.70; Si50 5.91 7.76 14.87; Cl73 -0.38 5.26 16.40; Cl81 2.57 5.79 17.42; F83 1.60 6.89 14.95; F84 3.68 5.64 14.52"}, "notes_on_the_results": {"doubts": ["The layer is crowded, with a Cl of the reacting atom 2.93 Å from another atom's, and the energies include that strain or its relief.", "Another proposed path, which might be lower, came to nothing in DFT. A fragment took another site first.", "At the saddle none of the step's own bonds is clearly forming or breaking: each is either well beyond a bond's length or little changed by the unstable mode, in which F83 moves most. So it's either a very loose saddle or that of another motion on the way, such as a group's turning. Values that rest on it are this path's, and a better path may lie lower."]}, "run_times": ["search for the lowest product with the learned potential PET-MAD and D3(BJ), 2 runs (82 to 84 atoms): 214 to 278 s each on 16 vCPUs (AMD EPYC).", "relaxations with the learned potential PET-MAD and D3(BJ) (82 atoms): 131 s on 8 vCPUs (AMD EPYC).", "search for the step's paths with the learned potential PET-MAD and D3(BJ), 2 runs (84 atoms): 3,267 to 3,885 s each on 16 vCPUs (AMD EPYC, Intel Xeon).", "starts for a second search with the learned potential PET-MAD and D3(BJ), 2 runs (84 atoms): 191 to 250 s each on 8 vCPUs (AMD EPYC).", "searches for saddles and their ends with a learned potential, and not DFT, 2 runs (84 atoms): 96 to 219 s each on one shared H100.", "first guesses at the step's saddles with the learned potential PET-MAD and D3(BJ) (84 atoms): 240 s on 16 vCPUs (AMD EPYC).", "relaxations with a learned potential, and not DFT (84 atoms): 47 s on one shared H100.", "checks of the proposed structures with the learned potential PET-MAD and D3(BJ) (84 atoms): 22 s on 8 vCPUs (AMD EPYC).", "single points of a molecule or a capped cluster in HSE06-D3(BJ), ωB97M-V, r²SCAN+rVV10, in a triple-zeta basis, in PySCF, 2 runs (2 to 20 atoms): 13 to 146 s each on 8 vCPUs (AMD EPYC).", "CCSD(T) of a molecule or a capped cluster in a triple-zeta basis, with MP2 in a quadruple-zeta one, in PySCF, 4 runs (20 to 22 atoms): 516 to 2,162 s each on 16 vCPUs (AMD EPYC, Intel Xeon).", "CCSD(T) of a molecule or a capped cluster in a triple-zeta basis, with MP2 in a quadruple-zeta one, in PySCF (2 atoms): 7 s on 8 vCPUs (AMD EPYC).", "single points of a molecule or a capped cluster in HSE06-D3(BJ), ωB97M-V, r²SCAN+rVV10, in a triple-zeta basis, in PySCF, 3 runs (22 atoms): 122 to 175 s each on 16 vCPUs (AMD EPYC, Intel Xeon)."]}